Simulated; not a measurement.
{"formula": "AgMg2InSe4", "space_group": "Cm", "property": "surface energy and band edges", "of": {"face": "(0 1 0)", "termination": "AgMg2InSe4, with AgMg2InSe4 at 2.12 Å beneath it as cut"}, "method": {"name": "r²SCAN+rVV10 on a slab, with HSE06 for the band edges that are marked so", "program": "dft", "known_error": "In our tests on ten faces, ionisation energies were on average 0.4 eV off in HSE06 and 0.8 in r²SCAN, and up to 1.1 and 1.7 too low (MgO), and seven faces' affinities 0.3 and 0.4 eV off on average, and up to 0.9 and 1.2; the surface energy is untested."}, "notes": ["The cut breaks 4.0 Mg–Se (2.52 to 2.61 Å), 2.0 Ag–Se (2.62 Å) and 2.0 In–Se (2.64 Å) bonds per nm², for the two new faces together.", "The slab is bare and stoichiometric. A learned potential (PET-OMat) chose its cut and starting positions, from which r²SCAN+rVV10 relaxed it, with its middle held. A reconstruction may have been missed.", "The remaining notes are on the crystal's structure and ground state.", "r²SCAN+rVV10 puts Cu's and Ag's filled d levels too high, so such a compound's gap is typically 0.6 to 1.1 eV too narrow, and can close."], "structure": {"cell": {"a": 15.444, "b": 4.238, "c": 7.34, "beta": 117.11}, "sites": [["Ag", "2a", 0, 0, 0], ["Mg", "2a", 0.2277, 0, 0.5757], ["Mg", "2a", 0.7388, 0, 0.0929], ["In", "2a", 0.4761, 0, 0.52], ["Se", "2a", 0.1876, 0, 0.2022], ["Se", "2a", 0.413, 0, 0.7843], ["Se", "2a", 0.6687, 0, 0.6945], ["Se", "2a", 0.9296, 0, 0.2799]], "relaxed_in": "r²SCAN+rVV10", "starting_structure": "a calculated one, made by putting other elements into a structure from the Materials Project or the Crystallography Open Database and relaxing it with the learned potential PET-OMat", "slab": {"atoms": 64, "thickness_A": 17.0, "surface_cell": {"a": 7.34, "b": 13.75, "gamma": 88.7}}}, "values": {"surface_energy_J_per_m2": 0.51, "ionisation_energy_eV": 5.44, "electron_affinity_eV": 4.85, "ionisation_energy_hse06_eV": 5.82, "electron_affinity_hse06_eV": 4.66, "gap_at_face_eV": 0.59, "tensile_surface_stress_averaged_over_directions_N_per_m": 0.4, "outer_atoms_move_out_from_slab_middle_A": {"Ag": -0.64, "Se": {"least": 0.04, "greatest": 0.44}, "Mg": {"least": -0.5, "greatest": -0.38}, "In": -0.59}}, "ground_state": {"method": "r²SCAN+rVV10", "program": "dft", "energy_above_hull_meV_per_atom": 36, "magnetic_order": "none"}, "run_times": {"this_property": ["The learned potential PET-OMat, first guess at the structure, which DFT may not use (8 atoms): 10 s on 4 vCPUs (AMD EPYC).", "The learned potential PET-OMat, screening and relaxations of candidate slabs, 6 runs (at most 128 atoms): from 32 s (1 face) to 4.6 min (14 faces) on 16 vCPUs, summing to 9.0 min.", "r²SCAN+rVV10 single point, 20 runs: from 12 s (24 atoms, 6 k-points, cell with vacuum) to 4.3 min (80 atoms, 35 k-points, cell with vacuum) on 16 vCPUs, summing to 23 min.", "r²SCAN+rVV10 single point, 4 runs: from 14 s (16 atoms, 8 k-points, cell with vacuum) to 88 s (40 atoms, 12 k-points, cell with vacuum) on 4 vCPUs (AMD EPYC), summing to 2.3 min.", "r²SCAN+rVV10 single point, 4 runs: from 25 s (8 atoms, 168 k-points) to 52 s (16 atoms, 96 k-points) on 4 vCPUs, summing to 2.5 min.", "r²SCAN+rVV10 single point, 2 runs (16 atoms): 13 s (28 k-points, cell with vacuum) and 66 s (560 k-points) on 16 vCPUs.", "r²SCAN+rVV10 relaxation in a fixed cell, 2 runs (16 atoms, 18 k-points, cell with vacuum, 7 steps): 69 s to 2.5 min each on 4 vCPUs (Intel Xeon).", "r²SCAN+rVV10 relaxation in a fixed cell, 5 runs (cell with vacuum): from 37 s (24 atoms, 18 k-points, 6 steps) to 75 s (64 atoms, 6 k-points, 6 steps) on 16 vCPUs (AMD EPYC), summing to 4.5 min.", "r²SCAN+rVV10 relaxation in a fixed cell (40 atoms, 6 k-points, cell with vacuum, 7 steps): 22 s on one H100 GPU.", "r²SCAN+rVV10 single point with band energies, 4 runs (cell with vacuum): from 53 s (24 atoms, 28 k-points, bands at 32 k-points) to 3.8 min (64 atoms, 12 k-points, bands at 17 k-points) on 16 vCPUs (AMD EPYC), summing to 7.0 min.", "r²SCAN+rVV10 single point with band energies, 2 runs (8 atoms, bands at 1 k-point): 13 s (80 k-points) and 16 s (108 k-points) on 4 vCPUs (AMD EPYC).", "HSE06 single point with band energies (8 atoms, 80 k-points, bands at 1 k-point): 19 s on 16 vCPUs (AMD EPYC).", "HSE06 single point, 4 runs (cell with vacuum): from 35 s (16 atoms, 8 k-points) to 4.4 min (40 atoms, 6 k-points) on 16 vCPUs (AMD EPYC), summing to 7.3 min.", "Together these used 15 vCPU-hours and 22 s of an H100.", "These runs were for 7 cuts of its faces together."]}}